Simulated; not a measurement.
{"title": "Selective deposition: H₂ [hydrogen] on what Mo(NMe₂)₄ [tetrakis(dimethylamido)molybdenum] leaves on methylated amorphous SiO₂ (a model of SiOCH), with 2.8 Si–CH₃ and 1.4 OH per nm²", "notation": "A star marks what is bound to the surface. NMe₂ is dimethylamido. Where an atom is called the face's, it may be the fragment's.", "series": [{"series": "Selective deposition: H₂ [hydrogen] on what Mo(NMe₂)₄ [tetrakis(dimethylamido)molybdenum] leaves on each surface", "what_changes": "the surface"}, {"series": "Selective deposition: H₂ [hydrogen] on what each precursor leaves on methylated amorphous SiO₂ (a model of SiOCH), with 2.8 Si–CH₃ and 1.4 OH per nm²", "what_changes": "the precursor"}, {"series": "Selective deposition: each co-reactant on what Mo(NMe₂)₄ [tetrakis(dimethylamido)molybdenum] leaves on methylated amorphous SiO₂ (a model of SiOCH), with 2.8 Si–CH₃ and 1.4 OH per nm²", "what_changes": "the co-reactant"}], "method": {"slab": "The slab was cut from a glass that the learned potential PET-MAD-S 1.6 quenched from the melt, and that r²SCAN+rVV10 relaxed to zero stress. Its lower part is held, and the cut bonds there are capped with H or OH. That potential chose which silanols to condense, and CH₃ then took the place of four of the six OH that were left. One OH lies in the open, and the other is sheltered, on a Si that also bears a CH₃. r²SCAN+rVV10 relaxed that, and found none of a learned potential's annealed forms lower. It carries the product of the fastest first reaction that was found, O–H* + Mo(NMe₂)₄ → O–Mo(NMe₂)₃* + HNMe₂. For this record DFT relaxed all but the 34 held atoms of the slab's 136 (MoSi₂₉C₁₀H₃₇N₃O₅₆), in a periodic cell of 12.05 by 12.04 Å at 91° (1.45 nm²) that is 30 Å high.", "dft": "Plane-wave PAW DFT, with a cutoff of 540 eV (around which the plane waves fade out), the Γ point alone, Gaussian smearing of 0.01 eV and a dipole correction. Each gas is one molecule in a box, at the same cutoff. Structures were converged on r²SCAN+rVV10's own forces, to 0.03 eV/Å unless a doubt says otherwise, by our optimiser, in which a learned potential only chooses the next point. Each energy is then a single point with a search for lower electronic states, magnetic ones included. The values in HSE06-D3(BJ), optB88-vdW, rev-vdW-DF2 and ωB97M-V are such single points on r²SCAN+rVV10's structures, and not those methods' own minima or saddles.", "search_for_poses": "The bound state is the lowest unreacted one that the searches for reactions met, so only places near the reacting sites were tried.", "search_for_reactions": "The sorts of reaction were chosen by rule, from the molecule's groups and the face's sites. Each was searched with the potential PET-MAD (PET-MAD-S 1.6, learned from r²SCAN without spin), with D3(BJ) added, from many docked starts at a few sites of each kind, by climbing from half-made bonds and by driving them. A second search with a learned potential proposed further paths. DFT followed the likeliest paths of the likeliest sorts, going by their tops and by how firmly their products are held. A product is its own path's, and a lower one may lie at another site. A saddle has a negative curvature in DFT, and was followed down on both sides. No barrier was searched for between the gas, the bound state and a path's own start. A lower path, or another reaction altogether, may exist.", "warnings": "The optimiser's points go through the program's interface for dynamics, which can warn of a trajectory's energy whenever the search jumps to an unrelated structure. A real change of electronic state at a given structure shows against its single point, and is then listed as a doubt.", "states": "All of these are r²SCAN+rVV10's, unless a key names another method. An atom's number is its place in the cell, and a bonded neighbour is any atom within about 1.3 times the sum of the covalent radii, which at a saddle can be a mere contact. Energies count from the surface before the step, with any arriving gas far away. An imaginary wavenumber is from DFT's curvature along a direction that the optimiser's model gave, so its size is a lower limit. A slab's gap and edges are those of the whole thin slab at its k-points, surface states and underside included, so they aren't the material's own. Where a molecule has no bound empty level, its LUMO is a state of its box. The dipole is the whole cell's, and is positive where its positive end is on top. Lists of vibrations hold the other atoms still, and so can give a smaller imaginary one. Positions are those of the molecule and the atoms that hold it, with the vacuum along +z."}, "known_errors": ["This method's transition states missed our check against measurements: r²SCAN+rVV10 put 18 of 19, mostly of small molecules on silicon and metals, lower against the gas than experiments do, and was off by 0.38 eV on average (76% of their mean size, or 3.7 decades in a rate at 250 °C), and rev-vdW-DF2 by 0.30 eV (59%). A second check judged r²SCAN+rVV10's mean errors by pass marks that we fixed beforehand. Its measurements are mostly of small molecules, and its desorptions mostly of weakly bound ones, near 200 K. The 55 free-energy barriers to desorption from metals were 22% off, mostly too high, which passes, but is no better than guessing one value for all (rev-vdW-DF2 was 30% off, mostly too low, and misses). Without Au and Ag r²SCAN+rVV10's error is 32%, which would miss. The 31 on bare oxides and graphite were 18% off, which passes (rev-vdW-DF2 was 29% off, and misses). The 20 prefactors of desorption were 1.5 decades off, mostly too high, which only just passes, but is no better than guessing one value for all. The 16 free-energy barriers to a first reaction on metals were 26% off, mostly too low, which misses (rev-vdW-DF2 was 26% off, mostly too low, and misses). The 14 free-energy barriers to a layer's decomposition on metals were 51% off, mostly too high, which misses, and is no better than guessing one value for all (rev-vdW-DF2 was 50% off, and misses). The worst was four times too high, in a perfect layer that left its fragments no free site, and 3 more layers gave no value. The 10 chances that a precursor reacts at a collision were 4.2 decades off, too high in 8, which misses, and is no better than guessing one value for all (rev-vdW-DF2 was 4.0 decades off, too high in 8, and misses). About half of those references are our estimates from the dose that saturates a face, whereas the calculation is for its best site. The 12 chances that H₂ or CH₄ reacts at a collision with a metal were 1.6 decades off, too high in 12, which passes (rev-vdW-DF2 was 1.0 decades off, too high in 10, and passes). The 43 full layers' densities were 27% off, which misses. On metals the outcome was right for 42 of 43 molecules that react on heating, and 18 of 27 that leave whole, which misses. Another 5 of its slowest cases hadn't ended. No rate was checked for a precursor of Mo, Ru or Hf, on a native oxide, or for any precursor on a layer.", "In r²SCAN+rVV10, 39 bound states moved by 0.02 eV on average (1% of the binding), and by 0.2 eV at most. The tops of 34 fastest reactions moved by 0.11 eV (11% of the barrier): four were lower by 0.1 to 0.5 eV, and three were higher, the worst by 0.8 and 1.2 eV. Once a slower reaction's top fell by 0.5 eV, which made it the fastest. Both searches share their potentials and their rules for sites, so they can miss the same path.", "Outside the rates, energies are electronic ones, extrapolated to no smearing, with no zero-point, thermal or entropy terms and no spin–orbit coupling. They hold for this slab and coverage, and the slab's size wasn't varied for this case.", "The face is one ideal slab, without steps, defects or impurities other than any that its description names, and it carries one such molecule in each cell.", "These are calculated steps on ideal slabs, and no forecast of whether or where a film grows, even where the methods agree. A rule that we built on such steps called 22 of 50 published cases of selective deposition rightly (44%), where always saying “no selectivity” gets 25.", "The SiOCH slab may not be in its lowest form. "], "doubts": ["This is one patch of 1.5 nm² of one glass, whose sites differ from each other and from other patches'. It has strained small rings, and hollows about 5 Å deep. Its methyls are all on top, where a real low-k film also has them inside, and often pores.", "The fragment is taken as given. By r²SCAN+rVV10 at 250 °C and 10 Pa it forms at 10^4.1 s⁻¹ for each site. That first reaction has doubts of its own.", "Some of these results are doubtful; see the notes after them."], "binding": {"value": {"quantity": "adsorption energy, which is negative where it binds. With its sign turned it's the barrier to desorption, if none lies in the way of adsorption", "eV": {"r²SCAN+rVV10": -0.27, "HSE06-D3(BJ)": -0.03, "optB88-vdW": -0.21, "rev-vdW-DF2": -0.21, "ωB97M-V": 0.02}, "agreement": "The slab's 5 methods with dispersion lie on both sides of zero, and span 0.29 eV, or 107% of r²SCAN+rVV10's value."}, "held_by": "2 bonds between its H and the face's Mo", "shortest_distances_Å": {"its H to the face's Mo": 1.73}, "its_most_stretched_bond": "H–H, by 28%", "states": {"the surface alone": {"bonded_neighbours_Å": {"Mo109": "N120 1.91, N111 1.92, N129 1.94, O106 1.94"}, "bader_charges_e": {"Mo109": 1.93}, "gap_eV": {"r²SCAN+rVV10": 1.53, "HSE06-D3(BJ)": 2.82}, "band_edges_from_the_vacuum_eV": {"r²SCAN+rVV10": {"highest_filled": -2.79, "lowest_empty": -1.26}, "HSE06-D3(BJ)": {"highest_filled": -3.72, "lowest_empty": -0.9}}, "dipole_e_Å": 0.2}, "the free molecule": {"bonded_neighbours_Å": {"H137": "H138 0.74", "H138": "H137 0.74"}, "bader_charges_e": {"H137": 0.0, "H138": 0.0}, "homo_lumo_gap_eV": {"r²SCAN+rVV10": 10.91, "HSE06-D3(BJ)": 11.49}}, "the bound molecule": {"bonded_neighbours_Å": {"Mo109": "H138 1.73, H137 1.78, N120 1.93, N111 1.93, N129 1.97, O106 2.02", "H137": "H138 0.95, Mo109 1.78", "H138": "H137 0.95, Mo109 1.73"}, "bader_charges_e": {"Mo109": 2.0, "H137": -0.12, "H138": -0.07, "sum over the atoms from the gas": -0.19}, "gap_eV": {"r²SCAN+rVV10": 2.12, "HSE06-D3(BJ)": 3.26}, "dipole_e_Å": 0.16}}, "vibrations": {"method": "r²SCAN+rVV10, harmonic, with imaginary wavenumbers written as negative", "moving_atoms": "H2", "zero_point_energy_less_the_reactants_eV": 0.19, "wavenumbers_per_cm": [2227, 1891, 1076, 922, 659, 644]}, "positions_Å": "O106 11.28 0.78 15.81; Mo109 12.63 0.45 17.28; N111 12.25 -1.41 17.64; N120 14.13 1.34 16.45; N129 11.66 1.64 18.53; H137 13.63 0.39 18.74; H138 14.03 -0.16 18.08"}, "reactions": [{"sort": "transfer of its hydrogen to the fragment's NMe₂", "equation": "Mo(NMe₂)₃* + H₂ → MoH(NMe₂)₂* + HNMe₂", "reacting_bonds": {"where_the_path's_search_began": "at the grafted Mo, with the molecule's hydrogen going straight to the NMe₂", "bonds_to_form": ["H138–N129", "Mo109–H137"], "bonds_to_break": ["H137–H138"], "bonds_free_to_break_or_stay": ["Mo109–N129"]}, "outcome": "One saddle was found on the path.", "doubts": ["Some of these results are doubtful; see the notes after them."], "values": [{"quantity": "barrier, from the bound molecule to the highest saddle", "eV": {"r²SCAN+rVV10": 1.17, "HSE06-D3(BJ)": 1.03, "optB88-vdW": 1.24, "rev-vdW-DF2": 1.2, "ωB97M-V": 0.95}, "agreement": "The slab's 5 methods with dispersion span 0.29 eV, or 25% of r²SCAN+rVV10's value."}, {"quantity": "energy of the highest saddle, from the reactants apart", "eV": {"r²SCAN+rVV10": 0.9, "HSE06-D3(BJ)": 1.0, "optB88-vdW": 1.02, "rev-vdW-DF2": 0.99, "ωB97M-V": 0.97}, "agreement": "The slab's 5 methods with dispersion agree on the sign, and span 0.12 eV, or 13% of r²SCAN+rVV10's value."}, {"quantity": "reaction energy with all the products on the surface, from the reactants apart", "eV": {"r²SCAN+rVV10": -0.14, "HSE06-D3(BJ)": -0.16, "optB88-vdW": -0.06, "rev-vdW-DF2": 0.01, "ωB97M-V": -0.33}, "agreement": "The slab's 5 methods with dispersion lie on both sides of zero, and span 0.34 eV, or 243% of r²SCAN+rVV10's value."}, {"quantity": "reaction energy with the by-product in the gas, from the reactants apart", "eV": {"r²SCAN+rVV10": 0.74, "HSE06-D3(BJ)": 0.64, "optB88-vdW": 0.85, "rev-vdW-DF2": 0.78, "ωB97M-V": 0.6}, "agreement": "The slab's 5 methods with dispersion agree on the sign, and span 0.25 eV, or 34% of r²SCAN+rVV10's value."}, {"quantity": "desorption energy of the by-product, which includes the surface's relaxation afterwards, with no barrier searched for", "eV": {"r²SCAN+rVV10": 0.88, "HSE06-D3(BJ)": 0.8, "optB88-vdW": 0.9, "rev-vdW-DF2": 0.77, "ωB97M-V": 0.93}, "agreement": "The slab's 5 methods with dispersion agree on the sign, and span 0.16 eV, or 18% of r²SCAN+rVV10's value."}], "notes": ["Where two minima follow each other on the path, the saddle between them wasn't located. They can differ in conformation or in bonding.", "HSE06-D3(BJ)'s values are less sure, since the program warned of the saddle (dispersion reference change)."], "states": [{"state": "the path's start", "is": "a minimum", "energy_eV": -0.27, "lengths_Å": {"H138–N129": 3.01, "Mo109–H137": 1.78, "H137–H138": 0.95, "Mo109–N129": 1.97}, "bonded_neighbours_Å": {"Mo109": "H138 1.73, H137 1.78, N120 1.93, N111 1.93, N129 1.97, O106 2.02", "N129": "C128 1.45, C130 1.46, Mo109 1.97", "H137": "H138 0.95, Mo109 1.78", "H138": "H137 0.95, Mo109 1.73"}, "bader_charges_e": {"Mo109": 2.0, "N129": -1.11, "H137": -0.12, "H138": -0.07, "sum over the atoms from the gas": -0.19}, "gap_eV": {"r²SCAN+rVV10": 2.12, "HSE06-D3(BJ)": 3.26}, "dipole_e_Å": 0.16, "other_bonds_since_the_reactants": "Mo109–H138 formed"}, {"state": "intermediate 1", "is": "a minimum", "energy_eV": -0.22, "lengths_Å": {"H138–N129": 2.24, "Mo109–H137": 1.77, "H137–H138": 0.97, "Mo109–N129": 1.95}, "other_bonds_since_the_reactants": "Mo109–H138 formed"}, {"state": "the saddle", "is": "a saddle", "energy_eV": 0.9, "lengths_Å": {"H138–N129": 1.37, "Mo109–H137": 1.88, "H137–H138": 0.98, "Mo109–N129": 2.07}, "angles_deg": {"H137–H138–N129": 151, "Mo109–N129–H138": 63, "H138–H137–Mo109": 76, "N129–Mo109–H137": 70}, "imaginary_wavenumber_per_cm": 1098, "bonded_neighbours_Å": {"Mo109": "H137 1.88, H138 1.89, N120 1.92, N111 1.94, N129 2.07, O106 1.97", "N129": "C130 1.45, C128 1.45, Mo109 2.07", "H137": "H138 0.98, Mo109 1.88", "H138": "H137 0.98, Mo109 1.89"}, "bader_charges_e": {"Mo109": 1.92, "N129": -1.16, "H137": -0.34, "H138": 0.3}, "gap_eV": {"r²SCAN+rVV10": 1.44, "HSE06-D3(BJ)": 2.69}, "dipole_e_Å": 0.1}, {"state": "intermediate 2", "is": "a minimum", "energy_eV": 0.03, "lengths_Å": {"H138–N129": 1.01, "Mo109–H137": 1.7, "H137–H138": 2.07, "Mo109–N129": 2.24}}, {"state": "the path's end", "is": "a minimum", "energy_eV": -0.14, "lengths_Å": {"H138–N129": 1.02, "Mo109–H137": 1.7, "H137–H138": 2.96, "Mo109–N129": 2.39}, "bonded_neighbours_Å": {"Mo109": "H137 1.70, N120 1.94, N111 1.95, N129 2.39, O106 1.95", "N129": "H138 1.02, C128 1.47, C130 1.47, Mo109 2.39", "H137": "Mo109 1.70", "H138": "N129 1.02"}, "bader_charges_e": {"Mo109": 1.81, "N129": -1.05, "H137": -0.38, "H138": 0.36}, "gap_eV": {"r²SCAN+rVV10": 1.49, "HSE06-D3(BJ)": 2.73}, "dipole_e_Å": 0.09}, {"state": "the surface after the step", "is": "a minimum", "lengths_Å": {"Mo109–H137": 1.69}, "bonded_neighbours_Å": {"Mo109": "H137 1.69, N111 1.90, N120 1.90, O106 1.93", "H137": "Mo109 1.69"}, "bader_charges_e": {"Mo109": 1.75, "H137": -0.36}, "gap_eV": {"r²SCAN+rVV10": 1.53, "HSE06-D3(BJ)": 2.74}, "band_edges_from_the_vacuum_eV": {"r²SCAN+rVV10": {"highest_filled": -3.42, "lowest_empty": -1.88}, "HSE06-D3(BJ)": {"highest_filled": -4.23, "lowest_empty": -1.49}}, "dipole_e_Å": -0.11}, {"state": "the leaving gas", "is": "a molecule of C₂H₇N", "lengths_Å": {"H138–N129": 1.01}, "bonded_neighbours_Å": {"N129": "H138 1.01, C128 1.45, C130 1.45", "H138": "N129 1.01"}, "bader_charges_e": {"N129": -1.03, "H138": 0.34}, "homo_lumo_gap_eV": {"r²SCAN+rVV10": 5.15, "HSE06-D3(BJ)": 5.6}}], "vibrations_at_its_top": {"method": "r²SCAN+rVV10, harmonic, with imaginary wavenumbers written as negative", "moving_atoms": "C2H8MoN", "zero_point_energy_less_the_reactants_eV": 0.14, "wavenumbers_per_cm": [3092, 3071, 3008, 2999, 2955, 2947, 1874, 1845, 1510, 1494, 1473, 1464, 1441, 1419, 1241, 1222, 1148, 1131, 1076, 1064, 1026, 920, 706, 536, 349, 328, 316, 277, 239, 222, 210, 174, 101, 89, 74, -1099]}, "positions_Å": {"the saddle": "O106 11.17 0.91 15.87; Mo109 12.20 1.08 17.54; N111 12.46 -0.67 18.32; N120 13.86 1.98 17.19; C128 9.45 0.81 18.69; N129 10.53 1.77 18.55; C130 10.10 3.13 18.30; H131 8.94 0.62 17.73; H132 8.71 1.16 19.41; H133 9.86 -0.15 19.03; H134 10.92 3.81 18.53; H135 9.25 3.39 18.95; H136 9.80 3.30 17.26; H137 12.67 1.62 19.28; H138 11.70 1.71 19.25", "the surface after the step": "O106 11.25 0.93 15.83; Mo109 12.66 0.69 17.14; N111 13.67 -0.80 17.75; N120 14.03 1.99 16.92; H137 12.23 1.31 18.66"}, "notes_on_the_results": {"doubts": ["The path was built on another form of the surface, to which the potential relaxed it. In DFT that lies 0.35 eV above the prepared one, whose place it takes as the reference.", "The search met a form of the surface 0.35 eV below the one that it began from, and energies count from the lower. A state that doesn't share that form may be too high by about as much.", "The relaxation of the path's end ran out of steps, with a largest force of 0.06 eV/Å.", "The single point of the path's end has a force of 0.28 eV/Å, where the run that made its structure had 0.06.", "The single point of the surface after the step has a force of 0.34 eV/Å, where the run that made its structure had 0.02."]}}], "rates": {"about": "Rates are by transition-state theory, from each named method's energies on r²SCAN+rVV10's structures, with a value for each temperature. The spread is the range of the methods' logarithms. rev-vdW-DF2 and optB88-vdW are close kin, so their agreement shows little. Gases are ideal, with their translation, rigid rotation, symmetry number and spin. Calculated vibrations are r²SCAN+rVV10's harmonic ones, of the whole molecule and of the surface's light atoms that it engages. A small imaginary one counts as real, and any under 50 cm⁻¹ is raised to that. Every site is taken to cover 0.2 nm², to match the calculated one, to ignore its neighbours and to trap each molecule that strikes it while it's empty. Desorption follows from that by detailed balance. “At once” marks a constant over kT/h, about 10¹³ s⁻¹, where this theory fails and no spread is given. A reaction's rate is how fast an unreacted site is converted for good, if that were its only reaction. A product can fall back until its by-product leaves, or until a further step uses it up, which is assumed to take a second. Only the time that a site spends unreacted is counted, so a rate can exceed that step's. The rate includes the wait for a molecule, so it can't exceed the collisions, and methods that all reach that limit may still differ on the barrier. Tunnelling, other conformers and a weakly bound molecule's free gliding are left out, so the spread isn't the whole error. These are single steps on an ideal face, and not rates of growth.", "celsius": [150, 250, 350, 450], "gas_pressure_Pa": 10, "log10_collisions_with_a_site_per_second": [5.3, 5.2, 5.2, 5.1], "the_whole_molecule": {"vibrations": "calculated", "entropy_of_adsorption_J_per_mol_K_at_250_C_and_1_bar": -133, "desorption": {"log10_rate_constant_per_second": {"r²SCAN+rVV10": ["at once", "at once", "at once", "at once"], "rev-vdW-DF2": ["at once", "at once", "at once", "at once"], "optB88-vdW": ["at once", "at once", "at once", "at once"], "HSE06-D3(BJ)": ["at once", "at once", "at once", "at once"], "ωB97M-V": ["at once", "at once", "at once", "at once"]}}, "log10_share_of_sites_taken_if_it_did_not_react": {"r²SCAN+rVV10": [-8.7, -9.1, -9.4, -9.6], "rev-vdW-DF2": [-9.5, -9.7, -9.9, -10.1], "optB88-vdW": [-9.4, -9.7, -9.9, -10.0], "HSE06-D3(BJ)": [-11.5, -11.4, -11.3, -11.3], "ωB97M-V": [-12.1, -11.9, -11.8, -11.6], "spread": [3.4, 2.8, 2.4, 2.0]}}, "reactions": [{"equation": "Mo(NMe₂)₃* + H₂ → MoH(NMe₂)₂* + HNMe₂", "vibrations": "calculated", "over_its_transition_state_from_the_bound_molecule": {"log10_prefactor_per_second_at_250_C": 12.9, "arrhenius_activation_energy_eV_at_250_C": {"r²SCAN+rVV10": 1.15, "rev-vdW-DF2": 1.18, "optB88-vdW": 1.22, "HSE06-D3(BJ)": 1.01, "ωB97M-V": 0.94}, "log10_rate_constant_per_second": {"r²SCAN+rVV10": [-0.8, 1.8, 3.6, 4.9], "rev-vdW-DF2": [-1.2, 1.5, 3.3, 4.7], "optB88-vdW": [-1.6, 1.1, 3.0, 4.4], "HSE06-D3(BJ)": [0.8, 3.1, 4.7, 5.8], "ωB97M-V": [1.7, 3.9, 5.3, 6.4], "spread": [3.3, 2.8, 2.3, 2.0]}}, "log10_reverse_rate_constant_per_second": {"r²SCAN+rVV10": [2.2, 4.3, 5.7, 6.7], "rev-vdW-DF2": [2.8, 4.7, 6.1, 7.0], "optB88-vdW": [1.7, 3.8, 5.3, 6.4], "HSE06-D3(BJ)": [0.7, 3.0, 4.6, 5.8], "ωB97M-V": [-0.9, 1.7, 3.5, 4.8], "spread": [3.7, 3.0, 2.6, 2.2]}, "desorption_of_its_by_product": {"log10_prefactor_per_second_at_250_C": 17.3, "arrhenius_activation_energy_eV_at_250_C": {"r²SCAN+rVV10": 0.74, "rev-vdW-DF2": 0.63, "optB88-vdW": 0.77, "HSE06-D3(BJ)": 0.66, "ωB97M-V": 0.79}, "log10_rate_constant_per_second": {"r²SCAN+rVV10": [8.5, 10.2, 11.4, 12.2], "rev-vdW-DF2": [9.8, 11.2, 12.2, 12.9], "optB88-vdW": [8.2, 10.0, 11.1, 12.0], "HSE06-D3(BJ)": [9.4, 10.9, 11.9, 12.7], "ωB97M-V": [7.9, 9.7, 10.9, 11.8], "spread": [1.9, 1.5, 1.3, 1.1]}}, "log10_chance_that_a_colliding_molecule_reacts_before_it_leaves": {"r²SCAN+rVV10": [-14.8, -12.5, -11.0, -9.9], "rev-vdW-DF2": [-15.9, -13.4, -11.8, -10.6], "optB88-vdW": [-16.2, -13.7, -12.0, -10.8], "HSE06-D3(BJ)": [-15.9, -13.5, -11.8, -10.6], "ωB97M-V": [-15.7, -13.2, -11.6, -10.4], "spread": [1.4, 1.2, 1.0, 0.9]}, "log10_rate_per_site_per_second": {"r²SCAN+rVV10": [-9.5, -7.3, -5.8, -4.8], "rev-vdW-DF2": [-10.6, -8.2, -6.6, -5.4], "optB88-vdW": [-11.0, -8.5, -6.8, -5.6], "HSE06-D3(BJ)": [-10.7, -8.3, -6.6, -5.5], "ωB97M-V": [-10.4, -8.0, -6.4, -5.3], "spread": [1.5, 1.2, 1.0, 0.8]}}]}, "notes_on_the_results": {"doubts": ["The bound molecule has a bond far longer than in the gas (H–H, by 28%), so it's only loosely called whole."]}, "run_times": ["r²SCAN+rVV10 relaxation, with the learned potential PET-MAD choosing the steps, 8 runs (128 to 138 atoms): 66 to 3,519 s each on 16 vCPUs (AMD EPYC, Intel Xeon).", "r²SCAN+rVV10 single point, with a search for lower electronic states, 12 runs (128 to 138 atoms): 150 to 1,970 s each on 16 vCPUs (AMD EPYC, Intel Xeon).", "r²SCAN+rVV10 relaxation of a molecule in the DFT code, with the learned potential PET-MAD choosing the steps, 2 runs (2 to 10 atoms): 13 to 35 s each on 8 vCPUs (AMD EPYC).", "r²SCAN+rVV10 single point of a molecule in the DFT code, with a search for lower electronic states, 2 runs (2 to 10 atoms): 18 to 35 s each on 8 vCPUs (AMD EPYC).", "search for the step's paths with the learned potential PET-MAD and D3(BJ) (138 atoms): 2,955 s on 16 vCPUs (Intel Xeon).", "first guesses at the step's saddles with the learned potential PET-MAD and D3(BJ) (138 atoms): 478 s on 16 vCPUs (AMD EPYC).", "searches for saddles and their ends with a learned potential, and not DFT, 3 runs (138 atoms): 13 to 234 s each on one shared H100.", "turning groups about their bonds, with no energies: 3 s on 4 vCPUs (AMD EPYC).", "checks of the proposed structures with the learned potential PET-MAD and D3(BJ) (138 atoms): 2,226 s on 8 vCPUs (AMD EPYC).", "r²SCAN+rVV10 search for saddles and their ends in the DFT code, with the learned potential PET-MAD choosing the steps (138 atoms): 4,163 s on 32 vCPUs (AMD EPYC).", "anneals by molecular dynamics, and relaxations with a learned potential, and not DFT (128 atoms): 52 s on one shared H100.", "rev-vdW-DF2 single point of a molecule in the DFT code, with a search for lower electronic states, 2 runs (2 to 10 atoms): 10 to 15 s each on 8 vCPUs (AMD EPYC).", "optB88-vdW single point of a molecule in the DFT code, with a search for lower electronic states, 2 runs (2 to 10 atoms): 10 to 43 s each on 8 vCPUs (AMD EPYC, Intel Xeon).", "HSE06-D3(BJ) single point of a molecule in the DFT code, with a search for lower electronic states, 2 runs (2 to 10 atoms): 9 to 18 s each on 8 vCPUs (AMD EPYC).", "ωB97M-V single point of a molecule in the DFT code, with a search for lower electronic states, 2 runs (2 to 10 atoms): 25 to 42 s each on 8 vCPUs (AMD EPYC).", "rev-vdW-DF2 single point, with a search for lower electronic states (136 atoms): 421 s on 16 vCPUs (Intel Xeon).", "optB88-vdW single point, with a search for lower electronic states (136 atoms): 583 s on 16 vCPUs (Intel Xeon).", "HSE06-D3(BJ) single point, with a search for lower electronic states (136 atoms): 2,641 s on 16 vCPUs (Intel Xeon).", "ωB97M-V single point, with a search for lower electronic states (136 atoms): 4,749 s on 16 vCPUs (Intel Xeon).", "rev-vdW-DF2 single points on 4 structures in the DFT code, with a search for lower electronic states (138 atoms): 1,228 s on 16 vCPUs (Intel Xeon).", "optB88-vdW single points on 4 structures in the DFT code, with a search for lower electronic states (138 atoms): 816 s on 16 vCPUs (Intel Xeon).", "HSE06-D3(BJ) single points on 4 structures in the DFT code, with a search for lower electronic states (138 atoms): 10,708 s on 16 vCPUs (Intel Xeon).", "a run of the DFT code that needed more memory (138 atoms): 9,234 s on 16 vCPUs (Intel Xeon).", "ωB97M-V single points on 4 structures in the DFT code, with a search for lower electronic states (138 atoms): 13,259 s on 32 vCPUs (Intel Xeon).", "r²SCAN+rVV10 force constants by finite differences in the DFT code, 6 runs (128 to 138 atoms): 217 to 1,959 s each on 16 vCPUs (Intel Xeon).", "r²SCAN+rVV10 force constants by finite differences in the DFT code, 2 runs (2 to 10 atoms): 25 to 761 s each on 8 vCPUs (AMD EPYC, Intel Xeon)."]}